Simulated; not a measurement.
{"formula": "Pb2PdBr6", "space_group": "P2_1/c", "property": "band gap", "method": {"name": "HSE06, without phonons or spin–orbit coupling, but for the values that name the coupling", "program": "dft", "known_error": "In our tests on nine compounds of Pd, Pt or Ir without moments, none an oxide, fluoride or chloride, HSE06 missed the measured gap by 0.3 eV on average, either way."}, "notes": ["HSE06's band edges were sought on its k-mesh, at points where the ground state's bands lie at or near their edges, and where its own levels pointed to a narrower gap. So a place that symmetry doesn't fix is usually taken from those bands, and is only rough.", "The change that spin–orbit coupling makes to the gap is from HSE06 made self-consistent with it.", "If this is a halide perovskite, its gap with the coupling is far too narrow: in our tests by 0.5 eV with germanium, and in static cubic cells by 1.1 to 2.1 with tin and 1.5 with lead.", "Coordinates of k are in the reciprocal axes of the conventional cell."], "values": {"band_gap_eV": 2.39, "gap_type": "indirect", "valence_top_at": "zone-boundary point k = (0.5, 0, 0)", "conduction_bottom_at": "zone-boundary point k = (0.5, 0.5, 0)", "least_direct_gap_eV": 2.52, "least_direct_gap_at": "near k = (0.5, 0.33, 0)", "band_gap_with_spin_orbit_eV": 2.35, "least_direct_gap_with_spin_orbit_eV": 2.47}, "structure": {"cell": {"a": 9.493, "b": 6.612, "c": 8.338, "beta": 90.5}, "sites": [["Pb", "4e", 0.2771, 0.0459, 0.6174], ["Pd", "2a", 0, 0, 0], ["Br", "4e", 0.0537, 0.193, 0.3453], ["Br", "4e", 0.2452, 0.6156, 0.4737], ["Br", "4e", 0.4418, 0.1466, 0.327]], "relaxed_in": "r²SCAN+rVV10", "starting_structure": "a calculated one from the Materials Project"}, "ground_state": {"method": "r²SCAN+rVV10", "program": "dft", "energy_above_hull_meV_per_atom": 1, "band_gap_eV": 1.34, "band_gap_with_spin_orbit_eV": 1.31, "magnetic_order": "none"}, "run_times": {"this_property": ["HSE06 single point with band energies (18 atoms, 36 k-points, bands at 11 k-points): 51 s on 32 vCPUs (AMD EPYC).", "HSE06 single point with band energies (18 atoms, 8 k-points, bands at 5 k-points): 44 s on 16 vCPUs (AMD EPYC).", "HSE06+SOC single point with band energies (18 atoms, 8 k-points, bands at 5 k-points): 2.6 min on 32 vCPUs (AMD EPYC).", "Together these used 2.0 vCPU-hours."]}}